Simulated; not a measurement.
{"formula": "Tl3Ce2YSe6", "space_group": "C2/m", "property": "relaxed structure and formation energy", "method": {"name": "r²SCAN+rVV10", "program": "dft", "known_error": "On compounds with a large volume per atom in our tests, it missed measured formation enthalpies by 0.06 eV per atom and volumes by 1.7% on average. Its competing phases and elements may have used any of our builds. Put on one zero, their energies agreed within 0.13 meV per atom in nine of ten, but about one magnetic run in fifty ended in another state."}, "notes": ["A learned potential took the relaxation's first steps, and DFT finished it. No distortion of lower symmetry was looked for, except any that an order of spins or orbitals brings, so the crystal may be unstable against one.", "The hull is built from a list of measured and predicted phases of these elements, in the same method. Most of those were relaxed by a learned potential and then loosely by DFT, which in a few left the potential's cell as it was.", "In our tests the cohesive energies of 22 transition metals missed by 0.4 eV per atom on average, and a compound carries its elements' errors in proportion.", "Without spin–orbit coupling, which lowers free atoms of Tl, Pb, Bi and Po, the cohesive energy is too high.", "A label such as Tl1 counts that element's sites, in the structure's order.", "Our list of phases has no other structure of this formula, so none was compared.", "r²SCAN leaves the 4f electron of trivalent Ce at the Fermi level, which can make an insulator a metal. A partly filled 4f shell has several states in r²SCAN, and a calculation can end in one that is up to 0.1 eV per atom above the lowest.", "r²SCAN+rVV10 can choose the wrong magnetic order, or give one to a crystal that really has none.", "The moment on Ce is the spin alone, without the orbital moment, which opposes the spin and is usually larger."], "caution": "Some of these results are doubtful; see the notes after them.", "values": {"formation_energy_eV_per_atom": -1.585, "energy_above_hull_meV_per_atom": 3, "cohesive_energy_eV_per_atom": 4.61, "band_gap_eV": 0.89, "gap_is_direct": false, "least_direct_gap_eV": 0.91, "density_g_per_cm3": 6.68, "volume_Å3_per_atom": 30.18, "magnetic_order": "ferromagnetic", "kind_of_order_is_decided_in_this_method": false, "net_moment_μB_per_formula_unit": 2.0, "dimensions_of_bonding": 3, "is_polar": false, "nearest_neighbours_Å": {"Y–Se": 2.88, "Ce–Se": 2.97, "Tl–Se": 3.29}, "neighbours": {"Tl1": "6 Se (4 at 3.29 and 2 at 3.36 Å) [TlSe₆ octahedron, angles 78 to 102°]", "Tl2": "6 Se (4 at 3.29 and 2 at 3.36 Å) [TlSe₆ octahedron, angles 78 to 101°]", "Ce": "6 Se (4 at 2.97 and 2 at 2.98 Å) [CeSe₆ octahedron, angles 85 to 94°]", "Y": "6 Se (4 at 2.88 and 2 at 2.89 Å) [YSe₆ octahedron]", "Se1": "1 Y at 2.89 Å, 2 Ce at 2.98 Å and 3 Tl (2 at 3.29 and 1 at 3.36 Å)", "Se2": "1 Y at 2.88 Å, 2 Ce at 2.97 Å and 3 Tl (2 at 3.29 and 1 at 3.36 Å)"}, "lowest_mixture_of_other_formulas": [{"formula": "TlCeSe2", "space_group": "R-3m", "share_of_atoms": 0.667, "formation_energy_eV_per_atom": -1.577, "structure_is_by_analogy": true}, {"formula": "TlYSe2", "space_group": "R-3m", "share_of_atoms": 0.333, "formation_energy_eV_per_atom": -1.608, "structure_is_from": "the Materials Project"}], "energy_above_that_mixture_meV_per_atom": 3}, "structure": {"cell": {"a": 7.399, "b": 12.809, "c": 8.031, "beta": 107.88}, "sites": [["Tl", "2a", 0, 0, 0], ["Tl", "4g", 0, 0.3317, 0], ["Ce", "4h", 0, 0.1665, 0.5], ["Y", "2d", 0, 0.5, 0.5], ["Se", "4i", 0.2471, 0, 0.7125], ["Se", "8j", 0.2318, 0.3381, 0.7097]], "relaxed_in": "r²SCAN+rVV10", "before_relaxation": {"source": "a calculated one from the Alexandria database", "space_group": "C2/m", "cell": {"a": 7.445, "b": 12.891, "c": 8.128, "beta": 107.77}, "sites": [["Tl", "2a", 0, 0, 0], ["Tl", "4g", 0, 0.333, 0], ["Ce", "4h", 0, 0.1666, 0.5], ["Y", "2d", 0, 0.5, 0.5], ["Se", "4i", 0.2436, 0, 0.7085], ["Se", "8j", 0.2319, 0.3371, 0.7069]]}}, "notes_on_the_results": {"notes": ["Another state ties with parallel spins, which are shown by convention.", "Through its 6 Se, each Tl shares edges with 6 Tl, 4 Ce and 2 Y, and corners with 4 Ce and 2 Y. Through its 6 Se, Ce shares edges with 6 Tl, 3 Ce and 3 Y, and corners with 6 Tl. Through its 6 Se, Y shares edges with 6 Tl and 6 Ce, and corners with 6 Tl.", "The formation energy is relative to hcp Tl, fcc Ce, hcp Y (ferromagnetic in r²SCAN+rVV10, unlike the real metal; the moments lower that metal by about 40 meV per Y atom) and trigonal Se.", "The magnetic order is undecided, since the lowest states are too close to rank with confidence.", "The magnetic order is in doubt, since the runs that ranked the orders may have filled the orbitals differently.", "The band gap is indirect, from the zone-boundary point k = (0, 0, 0.5) to a point near k = (0.34, 0, −0.34). Both edges of the gap belong to the majority spin. The least direct gap within one spin lies at a point near k = (0.17, 0, −0.3). The calculation leaves out spin–orbit coupling, which may narrow or close its gap. In our tests on 202 insulators with thallium, it took 0.15 eV off the gap in the median, and up to 1.0. Here k is in the reciprocal axes of the conventional cell.", "Its bands and formation energy have no values with spin–orbit coupling, since the further runs for that didn't find the crystal's gap again, even without the coupling. In r²SCAN+rVV10 their gaps are 0.80 eV with it and 0.78 eV without it, on their own k-mesh.", "Beside the open 4f shell of trivalent Ce, the gap in r²SCAN+rVV10 usually opens at the 4f levels, and one of this size was typically a third of HSE06's in our tests."]}, "run_times": {"relaxation_and_ground_state": ["The learned potential PET-MAD, first guess at the structure, which DFT may not use (12 atoms): 14 s on 4 vCPUs (Intel Xeon).", "r²SCAN+rVV10 single point, 5 runs (12 atoms, spin-polarised): from 2.0 min (36 k-points, light settings) to 8.4 min (3×3×3 k-mesh) on 4 vCPUs (Intel Xeon), summing to 22 min.", "r²SCAN+rVV10 single point, 10 runs (spin-polarised): from 20 s (12 atoms, 42 k-points, light settings) to 12 min (12 atoms, 128 k-points) on 16 vCPUs, summing to 24 min.", "r²SCAN+rVV10 relaxation, with its SCF unconverged, 2 runs (12 atoms, spin-polarised): 2.1 min (60 k-points) and 2.8 min (5×5×5 k-mesh) on 16 vCPUs (Intel Xeon).", "r²SCAN+rVV10 relaxation, 2 runs (spin-polarised): 4.7 min (24 atoms, 75 k-points, 2 steps) and 10 min (12 atoms, 60 k-points, 7 steps) on 16 vCPUs (Intel Xeon).", "r²SCAN+rVV10 relaxation, 2 runs (spin-polarised, 2 steps): 3.5 min (12 atoms, 5×5×5 k-mesh) and 7.7 min (24 atoms, 75 k-points) on 32 vCPUs.", "r²SCAN+rVV10 single point (12 atoms, 32 k-points, light settings): 17 s on 4 vCPUs (Intel Xeon).", "r²SCAN+rVV10 single point, 4 runs (24 atoms, 18 k-points, spin-polarised, light settings): 35 to 47 s each on 16 vCPUs (Intel Xeon), summing to 2.9 min.", "r²SCAN+rVV10 single point with band energies, 3 runs (12 atoms, spin-polarised): from 98 s (32 k-points, bands at 21 k-points) to 12 min (5×5×5 k-mesh, bands at 52 k-points) on 16 vCPUs (Intel Xeon), summing to 22 min.", "r²SCAN+rVV10+SOC single point with band energies (12 atoms, 32 k-points, bands at 21 k-points): 7.2 min on 16 vCPUs (Intel Xeon).", "Together these used 28 vCPU-hours."]}}